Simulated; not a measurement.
{"formula": "YBiS3", "space_group": "P2_1/m", "property": "large polarons", "method": {"name": "r²SCAN+rVV10, by Fröhlich's model and Feynman's solution of it, from the band masses, the Born charges and the vibrations at Γ, with the response to a field in r²SCAN", "program": "dft", "known_error": "In our tests on six simple semiconductors and halides, the electrons' coupling lay within 20% of the value that follows from measurements in five (listed by Devreese, arXiv:cond-mat/0004497) and was half of it in CuCl (whose measured phonon we took from memory), and holes, edges of d or f bands and compounds of Pb, Bi or Po weren't tested."}, "notes": ["Spin–orbit coupling is left out. Where an edge is made of the levels of Bi, other than s levels, it can change that carrier's mass severalfold, and the other values change with the mass.", "Masses are in electron masses, at the polar phonons' energy from each band edge, and α is the Fröhlich coupling. The model leaves out short-range forces, which can trap a carrier whatever its α.", "Here k is in the reciprocal vectors of the cell that is given.", "The remaining notes are on the crystal's structure and ground state.", "Without spin–orbit coupling, the gap in r²SCAN+rVV10 of a compound of Pb, Bi or Po can be far wider than the real one, as it is in PbTe and Bi₂Te₃.", "With spin–orbit coupling a gap in r²SCAN+rVV10 is usually too narrow, so it needn't be nearer the real one than the gap without."], "values": {"electron_frohlich_coupling": 1.42, "electron_polaron_binding_meV": 49, "electron_polaron_mass_m_e": 0.92, "hole_frohlich_coupling": 1.68, "hole_polaron_binding_meV": 57, "hole_polaron_mass_m_e": 1.1, "mean_longitudinal_polar_phonon_meV": 34}, "structure": {"cell": {"a": 7.118, "b": 3.995, "c": 9.071, "beta": 90.48}, "sites": [["Y", "2e", 0.0751, 0.25, 0.1959], ["Bi", "2e", 0.4149, 0.25, 0.8017], ["S", "2e", 0.096, 0.25, 0.6577], ["S", "2e", 0.4174, 0.25, 0.3399], ["S", "2e", 0.7824, 0.25, 0.9899]], "relaxed_in": "r²SCAN+rVV10", "starting_structure": "a calculated one from the Alexandria database"}, "ground_state": {"method": "r²SCAN+rVV10", "program": "dft", "energy_above_hull_meV_per_atom": 53, "magnetic_order": "none"}, "notes_on_the_results": {"notes": ["ε∞ is 7.08 and ε₀ is 17.9, and 1/ε∞ − 1/ε₀, as a mean over directions, is 0.0813. The longitudinal polar modes that screen most lie between 25 and 39 meV.", "Electrons, at the zone-boundary point k = (0, 0, 0.5): the conductivity mass is 0.67, and α uses ⟨√m⟩² = 0.76. Summed over the polar modes, α is 1.42, and with a mean phonon of 34 meV the length √(ħ/2mω) is 12.2 Å. The polaron is bound by 48.6 meV, and its mass is 0.92. With the band's anisotropy, the coupling adds to the polaron's mass, to first order, as α = 1.70 would in a round band. By direction and band, the masses run from about 0.38 to 2.5 or more, so one mass stands for them only roughly.", "Holes, at the zone-boundary point k = (0.5, 0, 0): the conductivity mass is 0.72, and α uses ⟨√m⟩² = 1.0. Summed over the polar modes, α is 1.68, and with a mean phonon of 33 meV the length √(ħ/2mω) is 10.7 Å. The polaron is bound by 57.3 meV, and its mass is 1.1. With the band's anisotropy, the coupling adds to the polaron's mass, to first order, as α = 2.16 would in a round band. By direction and band, the masses run from about 0.36 to 3.3 or more, so one mass stands for them only roughly.", "Each band within 0.12 eV of an edge is calculated out to 0.4 Å⁻¹ from it, and interpolated smoothly between the calculated directions. The conductivity mass is from the carriers' mean squared speed in those bands, by Boltzmann's weights. Their kT is set to two fifths of the phonons' energy, so that a parabolic band's current would be carried at that energy.", "For the coupling and the range of masses, a band is taken as a parabola in each direction, which understates α and the polaron's mass where it flattens further out. Where it doesn't reach the phonons' energy, the parabola is fitted where it comes nearest to that, and is rough. In the coupling, a split-off band counts by its Boltzmann factor at 300 K, or is left out if it's over 0.04 eV away and flat in some direction. A polaron's mass is the conductivity mass times the factor that Feynman's whole solution gives for the ellipsoid that best fits its band."]}, "run_times": {"this_property": ["r²SCAN+rVV10 finite-difference Γ-point phonons with their ground state (10 atoms, 60 k-points): 76 s on 16 vCPUs (Intel Xeon).", "r²SCAN DFPT permittivity and Born charges with their ground state (10 atoms, 60 k-points, further k-points of its own for the field's response): 22 s on 16 vCPUs (AMD EPYC).", "r²SCAN+rVV10 single point with band energies, 2 runs (10 atoms, 40 k-points, bands at 105 k-points): 7 to 8 s each on 16 vCPUs (Intel Xeon).", "Together these used 30 vCPU-minutes."]}}